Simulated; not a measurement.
{"material": "amorphous SiO₂/largely crystalline HfO₂ with an oxide layer of 75% Nb and 25% B", "family": "dipole layers between amorphous silica and largely crystalline hafnia", "design": {"dopant": "Nb", "codopant": "B", "share": 25}, "added_cations_1e14_per_cm2": {"B": 1.81, "Nb": 5.44}, "method": "Learned potentials made this structure. NEP89 quenched the two films, and PET-MAD relaxed them, and then, with every mass set to 25 u, melted the middle of the stack at 5000 K, held it at 3200 K for 4.5 ps, cooled it to 1400 K in 9 ps and then to 100 K, and relaxed it. r²SCAN at 500 eV (PAW, Γ point, dipole correction) then relaxed it for up to 12 steps, towards 0.12 eV/Å. Atoms tagged 0 stayed where the potentials put them, and those tagged 2 moved as one body. The undoped stacks' and crystalline oxides' values were calculated beforehand in the DFT code, with the same PAW files. A threshold shift is the vacuum step of a blank, which is the same stack with a layer of HfO₂, less this stack's.", "check_against_measurements": "This method missed its check: for six elements, differences between mean shifts were 0.32 V off, where 0.25 was allowed and predicting no change gives 0.44. That supports a large change's direction, and not its size. The other quantities are unchecked. No measured shift was compared for B. No measured shift was compared for Nb.", "limits": "There is no silicon channel, gate metal or fixed charge, and the layer was put at the interface by hand. The potentials have no explicit long-range electrostatics. PET-MAD's energies favour large dipoles more than r²SCAN's do, so it probably exaggerates differences between layers. The slab's free faces can set its gap. The melt's height is fixed by an assumed volume for each oxide, which the added thickness mostly repeats.", "note": "This is one small glass. Its step scatters from glass to glass by 0.6 to 1.2 V, depending on the layer, so only the mean of many is a prediction. A state's shares are as the DFT code divides it among the atoms, and another division would give other shares.", "zero_of_the_shifts": "The blank only adds HfO₂ to HfO₂, which should shift nothing, yet its vacuum step lies 0.26 ± 0.05 V from that of the stack with no layer, for an unknown cause. So the zero of these shifts is unsure by about that much, and those from the blank were mostly more negative than the measured ones. This layer's mean shift is negative from the blank and positive from the stack with no layer, so the calculation doesn't show which way it moves a threshold.", "threshold_shift_of_all_cells_V": {"mean": -0.247, "standard_error": 0.063, "cells": 122, "mean_from_the_stack_with_no_layer": 0.011}, "r2SCAN": {"vacuum_step_hafnia_less_silica_eV": -1.427, "slab_gap_eV": 3.18, "highest_filled_state_shares": {"Si": 0.0, "O": 0.94, "Hf": 0.05, "B": 0.0, "Nb": 0.01}, "lowest_empty_state_shares": {"Si": 0.0, "O": 0.3, "Hf": 0.06, "B": 0.0, "Nb": 0.63}, "threshold_shift_V": -0.505, "largest_force_left_eV_per_angstrom": 0.104, "dopants": {"B": {"effective_coordination_number": 2.97, "oxygen_bond_angstrom": 1.368, "share_of_its_oxygens_on_Si": 0.33, "share_of_its_oxygens_on_Hf": 0.33}, "Nb": {"effective_coordination_number": 4.8, "oxygen_bond_angstrom": 1.924, "share_of_its_oxygens_on_Si": 0.18, "share_of_its_oxygens_on_Hf": 0.75}}, "Si_O_Si_bridges": 42, "oxygens_on_one_Si": 12, "O_O_bonds": 0}, "structure_from_the_learned_potentials": {"cell_angstrom": [10.5, 10.5, 29.0], "elements": "Si O O O O Si Si O O O Si O Si O O Si Si O Si Si O O O O O O O Si O O Si O O O O O O O Si O Si Si O O Si O Si O O O O Si O O O O Si O O O Si O O Si O O Si O O Si Si Si O Hf Hf O O O O O O O O Hf O Hf O O O O O Hf O Hf O Hf O O O O O Hf Hf O O Hf Hf O O O O O Hf Hf O O O O Hf Hf O O O O Hf Hf O O O O Hf Hf O O Hf Hf O Hf Hf O O O Hf O O O O O B O Nb O O O Nb O O O Nb O O O O O Nb B O Nb Nb O", "tags": "00000101101101110010101010110010110000110110010101101101111000011010010022122212111111222121212112212111221211122211112212211211122222211221221111111111111111111111111111", "positions_angstrom": [[2.89, 8.423, 5.581], [7.888, 6.806, 5.929], [8.286, 2.009, 6.908], [9.665, 8.575, 5.433], [4.387, 8.602, 5.006], [9.027, 2.358, 12.009], [6.776, 9.222, 8.463], [4.139, 3.35, 9.576], [3.087, 2.912, 15.589], [8.072, 8.752, 7.599], [10.379, 8.744, 11.183], [8.006, 6.079, 10.447], [1.938, 3.24, 6.648], [7.312, 0.013, 9.305], [5.567, 4.869, 12.385], [9.39, 6.208, 9.612], [1.843, 8.073, 8.122], [3.144, 2.26, 6.168], [9.335, 8.656, 14.063], [1.388, 6.0, 6.123], [6.117, 2.014, 10.346], [4.971, 0.527, 5.416], [1.302, 8.335, 11.912], [1.742, 9.541, 5.224], [5.005, 5.388, 17.75], [8.966, 5.626, 8.118], [9.913, 7.745, 9.954], [4.514, 2.381, 15.168], [0.643, 9.047, 7.581], [0.4, 2.81, 6.344], [0.39, 1.16, 9.916], [2.182, 4.626, 5.885], [4.042, 8.338, 11.43], [4.775, 0.834, 14.761], [7.006, 9.18, 5.171], [5.868, 2.868, 5.86], [1.496, 6.551, 7.654], [10.315, 5.756, 5.825], [2.587, 7.816, 11.052], [6.152, 8.254, 9.661], [8.16, 8.385, 6.004], [6.869, 0.646, 10.744], [9.657, 2.21, 13.501], [10.125, 0.452, 5.953], [8.85, 5.644, 6.494], [1.998, 1.475, 9.854], [0.329, 9.528, 6.043], [2.246, 8.407, 9.596], [4.987, 1.571, 7.92], [10.158, 2.273, 10.857], [0.061, 5.293, 10.245], [9.874, 1.693, 6.925], [0.057, 10.215, 10.546], [5.986, 10.05, 11.533], [2.157, 7.042, 5.146], [6.313, 7.463, 12.324], [5.649, 8.486, 11.23], [2.006, 3.751, 10.958], [9.323, 8.698, 12.417], [5.635, 9.435, 7.336], [4.702, 1.822, 6.327], [6.578, 3.609, 8.222], [3.113, 8.473, 7.198], [1.311, 5.153, 11.288], [8.226, 3.769, 11.982], [1.97, 3.516, 8.233], [2.56, 3.008, 9.654], [10.328, 1.296, 8.41], [8.047, 4.34, 6.03], [5.485, 2.666, 9.021], [7.188, 3.207, 6.752], [5.518, 9.542, 5.722], [3.484, 2.074, 22.167], [10.483, 0.603, 23.56], [1.083, 6.084, 14.615], [6.979, 2.073, 22.171], [5.228, 4.561, 23.936], [5.234, 7.002, 23.987], [6.919, 8.814, 18.29], [5.235, 9.81, 23.933], [0.871, 1.727, 15.993], [2.918, 6.938, 14.502], [8.573, 1.868, 16.372], [3.433, 10.136, 19.693], [7.87, 6.055, 13.705], [0.108, 4.478, 19.807], [10.48, 4.601, 21.979], [10.478, 7.325, 22.174], [10.488, 9.852, 21.975], [7.041, 1.206, 18.45], [1.736, 9.807, 23.931], [1.714, 3.342, 16.985], [3.481, 4.602, 21.981], [3.338, 4.508, 19.764], [10.481, 2.076, 22.173], [7.209, 4.624, 19.872], [3.293, 8.544, 18.152], [3.481, 7.322, 22.177], [8.729, 4.561, 23.935], [9.035, 5.692, 19.254], [6.986, 7.32, 22.168], [0.092, 9.93, 19.778], [5.186, 7.502, 18.55], [10.471, 8.142, 18.522], [1.735, 1.749, 23.983], [3.484, 0.603, 23.558], [5.131, 2.026, 18.439], [8.727, 7.005, 23.994], [9.983, 10.039, 14.635], [5.039, 7.616, 16.426], [8.768, 3.344, 20.292], [3.487, 9.847, 21.976], [6.982, 5.855, 23.564], [8.73, 3.191, 22.462], [5.3, 3.658, 20.118], [6.716, 6.502, 19.444], [3.411, 3.142, 18.285], [4.959, 3.136, 13.791], [6.98, 0.605, 23.562], [8.731, 8.441, 22.459], [8.845, 0.652, 20.069], [1.729, 4.557, 23.935], [8.735, 9.814, 23.927], [7.272, 3.842, 18.003], [6.345, 7.442, 14.583], [1.731, 8.438, 22.459], [8.614, 8.606, 20.309], [1.695, 5.031, 18.317], [1.818, 8.644, 20.268], [5.229, 1.754, 23.99], [5.23, 3.193, 22.462], [5.234, 8.439, 22.46], [1.725, 7.0, 23.989], [6.982, 9.851, 21.978], [10.477, 5.853, 23.565], [6.896, 10.175, 19.884], [1.761, 3.439, 20.428], [1.732, 3.191, 22.459], [3.478, 5.853, 23.567], [1.13, 6.198, 20.268], [8.729, 1.754, 23.989], [6.982, 4.598, 21.98], [8.479, 7.519, 18.666], [5.183, 8.749, 20.22], [1.676, 0.58, 19.691], [5.561, 2.822, 16.366], [0.84, 5.298, 12.814], [5.175, 0.827, 20.173], [4.297, 10.076, 14.765], [4.065, 0.517, 17.964], [9.854, 1.324, 15.172], [1.76, 7.143, 16.748], [4.981, 8.975, 14.339], [10.211, 7.454, 14.65], [1.763, 7.165, 18.822], [3.609, 6.494, 19.496], [10.416, 3.055, 18.255], [8.051, 1.088, 11.747], [6.296, 4.801, 16.666], [9.976, 0.312, 17.941], [7.314, 6.356, 16.471], [3.034, 9.826, 15.341], [5.543, 5.25, 14.759], [7.833, 8.647, 14.651], [3.243, 8.061, 15.959], [5.306, 4.42, 13.657], [2.511, 6.218, 10.995], [8.953, 1.754, 18.396], [7.34, 5.469, 12.106], [0.809, 4.578, 15.762]]}, "structure_after_r2SCAN": {"cell_angstrom": [10.5, 10.5, 29.0], "elements": "Si O O O O Si Si O O O Si O Si O O Si Si O Si Si O O O O O O O Si O O Si O O O O O O O Si O Si Si O O Si O Si O O O O Si O O O O Si O O O Si O O Si O O Si O O Si Si Si O Hf Hf O O O O O O O O Hf O Hf O O O O O Hf O Hf O Hf O O O O O Hf Hf O O Hf Hf O O O O O Hf Hf O O O O Hf Hf O O O O Hf Hf O O O O Hf Hf O O Hf Hf O Hf Hf O O O Hf O O O O O B O Nb O O O Nb O O O Nb O O O O O Nb B O Nb Nb O", "tags": "00000101101101110010101010110010110000110110010101101101111000011010010022122212111111222121212112212111221211122211112212211211122222211221221111111111111111111111111111", "positions_angstrom": [[2.89, 8.423, 5.581], [7.888, 6.806, 5.929], [8.286, 2.009, 6.908], [9.665, 8.575, 5.433], [4.387, 8.602, 5.006], [9.065, 2.341, 11.931], [6.776, 9.222, 8.463], [4.153, 3.35, 9.555], [2.979, 2.914, 15.163], [8.072, 8.752, 7.599], [10.401, 8.703, 11.098], [8.105, 6.196, 10.424], [1.938, 3.24, 6.648], [7.326, -0.005, 9.31], [5.607, 4.792, 12.084], [9.471, 6.208, 9.554], [1.843, 8.073, 8.122], [3.144, 2.26, 6.168], [9.248, 8.524, 13.869], [1.388, 6.0, 6.123], [6.111, 1.981, 10.338], [4.971, 0.527, 5.416], [1.293, 8.314, 11.888], [1.742, 9.541, 5.224], [4.948, 5.047, 17.416], [8.966, 5.626, 8.118], [10.054, 7.721, 9.826], [4.372, 2.274, 14.758], [0.643, 9.047, 7.581], [0.4, 2.81, 6.344], [0.43, 1.129, 9.886], [2.182, 4.626, 5.885], [4.033, 8.329, 11.423], [4.518, 0.719, 14.344], [7.006, 9.18, 5.171], [5.868, 2.868, 5.86], [1.496, 6.551, 7.654], [10.315, 5.756, 5.825], [2.583, 7.789, 11.041], [6.131, 8.243, 9.634], [8.16, 8.385, 6.004], [6.877, 0.625, 10.744], [9.706, 2.23, 13.411], [10.125, 0.452, 5.953], [8.85, 5.644, 6.494], [2.038, 1.438, 9.814], [0.329, 9.528, 6.043], [2.275, 8.402, 9.588], [4.987, 1.571, 7.92], [10.206, 2.253, 10.807], [0.109, 5.228, 10.121], [9.874, 1.693, 6.925], [0.075, 10.193, 10.519], [6.006, 10.016, 11.533], [2.157, 7.042, 5.146], [6.281, 7.395, 12.242], [5.632, 8.468, 11.192], [2.044, 3.709, 10.95], [9.241, 8.533, 12.225], [5.635, 9.435, 7.336], [4.702, 1.822, 6.327], [6.578, 3.609, 8.222], [3.113, 8.473, 7.198], [1.316, 5.107, 11.206], [8.266, 3.748, 11.837], [1.97, 3.516, 8.233], [2.583, 2.979, 9.633], [10.328, 1.296, 8.41], [8.047, 4.34, 6.03], [5.495, 2.657, 9.018], [7.188, 3.207, 6.752], [5.518, 9.542, 5.722], [3.357, 1.735, 21.767], [10.356, 0.265, 23.16], [0.954, 5.939, 14.508], [6.852, 1.734, 21.772], [5.101, 4.222, 23.537], [5.107, 6.663, 23.588], [6.794, 8.523, 17.913], [5.108, 9.472, 23.534], [0.922, 1.403, 15.781], [2.819, 6.772, 14.19], [8.5, 1.671, 16.085], [3.31, 9.839, 19.308], [7.861, 5.971, 13.599], [-0.007, 4.189, 19.436], [10.353, 4.263, 21.58], [10.351, 6.986, 21.775], [10.361, 9.514, 21.576], [6.928, 0.906, 18.086], [1.609, 9.469, 23.531], [1.622, 3.123, 16.621], [3.354, 4.263, 21.582], [3.229, 4.204, 19.393], [10.354, 1.737, 21.774], [7.085, 4.333, 19.501], [3.199, 8.252, 17.772], [3.354, 6.984, 21.778], [8.602, 4.222, 23.536], [8.902, 5.385, 18.906], [6.858, 6.982, 21.769], [-0.053, 9.604, 19.38], [5.09, 7.187, 18.207], [10.354, 7.808, 18.129], [1.608, 1.41, 23.584], [3.357, 0.264, 23.159], [5.01, 1.714, 18.044], [8.6, 6.667, 23.595], [9.925, 9.93, 14.307], [4.951, 7.295, 16.104], [8.641, 3.014, 19.892], [3.36, 9.509, 21.577], [6.855, 5.516, 23.164], [8.603, 2.852, 22.062], [5.19, 3.346, 19.731], [6.602, 6.215, 19.127], [3.304, 2.848, 17.909], [4.878, 3.02, 13.398], [6.853, 0.267, 23.163], [8.604, 8.102, 22.06], [8.719, 0.354, 19.736], [1.602, 4.219, 23.536], [8.608, 9.475, 23.528], [7.203, 3.518, 17.641], [6.302, 7.312, 14.403], [1.604, 8.1, 22.06], [8.497, 8.301, 19.89], [1.606, 4.776, 17.957], [1.708, 8.32, 19.87], [5.102, 1.415, 23.59], [5.103, 2.854, 22.062], [5.107, 8.1, 22.061], [1.598, 6.661, 23.59], [6.855, 9.512, 21.579], [10.35, 5.515, 23.166], [6.787, 9.862, 19.496], [1.643, 3.137, 20.031], [1.605, 2.852, 22.06], [3.351, 5.514, 23.167], [1.03, 5.893, 19.913], [8.602, 1.415, 23.589], [6.855, 4.26, 21.581], [8.351, 7.182, 18.229], [5.059, 8.445, 19.842], [1.547, 0.25, 19.34], [5.439, 2.599, 15.979], [0.727, 5.241, 12.678], [5.039, 0.526, 19.779], [4.104, 9.951, 14.479], [3.942, 0.217, 17.56], [9.856, 1.165, 14.965], [1.702, 6.864, 16.395], [4.856, 8.835, 14.219], [10.101, 7.337, 14.51], [1.668, 6.86, 18.452], [3.511, 6.192, 19.123], [10.321, 2.781, 17.908], [8.074, 1.073, 11.723], [6.26, 4.533, 16.332], [9.838, 0.044, 17.599], [7.291, 6.138, 16.321], [2.838, 9.644, 15.004], [5.535, 5.06, 14.463], [7.756, 8.556, 14.495], [3.19, 7.892, 15.621], [5.286, 4.292, 13.32], [2.506, 6.194, 10.957], [8.826, 1.508, 18.108], [7.388, 5.427, 11.966], [0.559, 4.331, 15.49]]}, "run_times": ["melt and quench of 2 cells with the learned potential PET-MAD, 64 runs (170 atoms): 2,084 to 5,626 s each on 4 vCPUs (AMD EPYC, Intel Xeon).", "r²SCAN relaxation, 126 runs (170 atoms): 123 to 1,141 s each on 16 vCPUs (AMD EPYC, Intel Xeon).", "HSE06 single point, 4 runs (170 atoms): 560 to 1,243 s each on 16 vCPUs (Intel Xeon)."]}